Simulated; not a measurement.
{"formula": "CaGeO3", "space_group": "P-1", "property": "large polarons", "method": {"name": "r²SCAN, by Fröhlich's model and Feynman's solution of it, from the band masses, the Born charges and the vibrations at Γ", "program": "dft", "known_error": "In our tests on six simple semiconductors and halides, the electrons' coupling lay within 20% of the value that follows from measurements in five (listed by Devreese, arXiv:cond-mat/0004497) and was half of it in CuCl (whose measured phonon we took from memory), and holes, edges of d or f bands and compounds of Pb, Bi or Po weren't tested."}, "notes": ["Masses are in electron masses, at the polar phonons' energy from each band edge, and α is the Fröhlich coupling. The model leaves out short-range forces, which can trap a carrier whatever its α.", "Here k is in the reciprocal vectors of the cell that is given.", "The remaining notes are on the crystal's structure and ground state.", "A real form can lie above another if it is made at high pressure or temperature. DFT can also misrank two forms, as r²SCAN puts rutile above anatase, and hcp Co above bcc.", "The gap in r²SCAN is typically 20 to 30% too narrow, by our tests."], "values": {"electron_frohlich_coupling": 2.14, "electron_polaron_binding_meV": 139, "electron_polaron_mass_m_e": 0.71, "hole_frohlich_coupling": 9.69, "hole_polaron_binding_meV": null, "hole_polaron_mass_m_e": null, "mean_longitudinal_polar_phonon_meV": 63}, "structure": {"cell": {"a": 7.301, "b": 7.543, "c": 8.135, "alpha": 103.48, "beta": 94.7, "gamma": 90.12}, "sites": [["Ca", "2i", 0.0305, 0.2536, 0.0123], ["Ca", "2i", 0.2586, 0.9269, 0.7078], ["Ca", "2i", 0.2614, 0.4261, 0.7085], ["Ge", "2i", 0.222, 0.5558, 0.3223], ["Ge", "2i", 0.225, 0.1063, 0.3184], ["Ge", "2i", 0.4464, 0.7739, 0.0947], ["O", "2i", 0.0259, 0.5736, 0.192], ["O", "2i", 0.0278, 0.0238, 0.1884], ["O", "2i", 0.2252, 0.6373, 0.538], ["O", "2i", 0.2306, 0.1268, 0.5321], ["O", "2i", 0.2589, 0.3197, 0.2707], ["O", "2i", 0.289, 0.7257, 0.9195], ["O", "2i", 0.3167, 0.2291, 0.9039], ["O", "2i", 0.4185, 0.6295, 0.2387], ["O", "2i", 0.421, 0.9971, 0.2261]], "relaxed_in": "r²SCAN", "starting_structure": "a measured one from the Crystallography Open Database"}, "ground_state": {"method": "r²SCAN", "program": "dft", "energy_above_hull_meV_per_atom": 12, "magnetic_order": "none"}, "notes_on_the_results": {"notes": ["ε∞ is 2.95 and ε₀ is 7.67, and 1/ε∞ − 1/ε₀, as a mean over directions, is 0.208. The longitudinal polar modes that screen most lie between 36 and 110 meV. One mean stands for them only roughly.", "Electrons, at Γ: the conductivity mass is 0.47, and α uses ⟨√m⟩² = 0.46. Summed over the polar modes, α is 2.14, and with a mean phonon of 63 meV the length √(ħ/2mω) is 11.4 Å. The polaron is bound by 139 meV, and its mass is 0.71.", "Holes, at the zone-boundary point k = (0.5, 0.5, −0.5): the conductivity mass is 13, and α uses ⟨√m⟩² = 9.5. Summed over the polar modes, α is 9.69, and with a mean phonon of 63 meV the length √(ħ/2mω) is 2.5 Å. The polaron is bound by 808 meV, and its mass is 1500. With the band's anisotropy, the coupling adds to the polaron's mass, to first order, as α = 11.28 would in a round band. By direction and band, the masses run from about 3.1 to 21 or more, so one mass stands for them only roughly. The polaron's binding and mass count as no value, since so strongly coupled a carrier may well trap itself and hop, which a large polaron's model doesn't describe. Many carriers would lie further from the edge than the band was followed, so the conductivity mass and the polaron's mass are rough.", "Each band within 0.12 eV of an edge is calculated out to 0.4 Å⁻¹ from it, and interpolated smoothly between the calculated directions. The conductivity mass is from the carriers' mean squared speed in those bands, by Boltzmann's weights. Their kT is set to two fifths of the phonons' energy, so that a parabolic band's current would be carried at that energy.", "For the coupling and the range of masses, a band is taken as a parabola in each direction, which understates α and the polaron's mass where it flattens further out. Where it doesn't reach the phonons' energy, the parabola is fitted where it comes nearest to that, and is rough. In the coupling, a split-off band counts by its Boltzmann factor at 300 K, or is left out if it's over 0.04 eV away and flat in some direction. A polaron's mass is the conductivity mass times the factor that Feynman's whole solution gives for the ellipsoid that best fits its band.", "The remaining notes are on the crystal's structure and ground state.", "The crystal lies 12 meV per atom above another structure of this formula, one from the Materials Project in space group I4_1/a."]}, "run_times": {"this_property": ["r²SCAN DFPT Γ-point phonons, permittivity and Born charges with their ground state (30 atoms, 24 k-points, 32-point k-mesh for the field's response in a reduced basis): 25 min on 16 vCPUs (AMD EPYC).", "r²SCAN single point with band energies, 2 runs (30 atoms, 24 k-points, bands at 189 k-points): 32 to 35 s each on 16 vCPUs (AMD EPYC).", "Together these used 7.1 vCPU-hours."]}}